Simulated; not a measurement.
{"subject": "Diffusion of one S adatom on monolayer WS₂", "series": ["Adatoms on monolayer WS₂, in which the adatom changes", "S adatoms on free-standing monolayers, in which the monolayer changes"], "substrate": "The cell has W₁₆S₃₂ and one adatom, in 12.68 × 12.68 Å at 60°, and is 18.6 Å high. The sheet is free-standing, with no atom held, and its unstrained r²SCAN+rVV10 lattice constant is 3.170 Å. The clean slab was relaxed in each semilocal method, also from one random shake, which found nothing lower by over 0.02 eV.", "method": {"r²SCAN+rVV10": "Plane-wave PAW in the DFT code, with a cutoff of 450 eV (the middle of a smooth one), 2 × 2 k-points centred on Γ, Gaussian smearing of 0.01 eV extrapolated to zero, and a dipole correction. Spin is collinear, with a free moment. Each site and saddle is converged to 0.03 eV/Å on DFT's own forces, and each saddle's DFT curvature along its path is negative or nearly zero, unless a doubt says otherwise. Forces had an SCF tolerance of 1e-6 eV an atom, which is looser than the default. Each energy had the default, and the program's search for lower electronic states.", "rev-vdW-DF2": "Converged in the same way at its own lattice constant (+0.1%), with a cutoff of 420 eV. r²SCAN+rVV10's points didn't give its barriers, so it had a search of its own, from those paths.", "PBEsol": "Converged in the same way at its own lattice constant (-0.8%), with a cutoff of 420 eV. r²SCAN+rVV10's points didn't give its barriers, so it had a search of its own, from those paths.", "HSE06+D3(BJ)": "Single points on r²SCAN+rVV10's structures, at 420 eV, with the search for lower electronic states. D3 has its published weights, under which its coefficients can jump along a path, so the barriers are HSE06's without it. Only each route's highest saddle was repeated.", "search": "The learned potential PET-MAD-S v1.6.0 and then PET-OMat-S v1.0.0, corrected to this case's 25 r²SCAN+rVV10 points, proposed the structures. From 6 unlike places it found 1 site and traced 1 path between sites. Exchange with the surface's atoms isn't covered. Every energy here is DFT's, but which sites a saddle joins, and the stability of each point in other directions, rest on that corrected potential.", "left_out": "The energies have no zero-point or thermal part, and no spin–orbit coupling. The cell is neutral, and the surface has no defects but those named."}, "known_errors": ["Against 87 measured barriers on flat faces, mostly of metals, r²SCAN+rVV10's median error is 26% (0.08 eV), more often too high than too low, which misses our mark of 20%. Between cases that share an adatom or a substrate and differ by over 0.1 eV, it has the right order in 169 of 186 pairs, with a mean error of 47% of the mean difference. The measurements have errors too, and those of different laboratories sometimes differ severalfold. Only 9 of them aren't on metals (Ge(001), Si(001), TiO2(110), graphene), and there the median error is 31% (0.09 eV), or 26% in PBEsol.", "Against 26 measured adsorption energies of metal atoms, nearly all on metals, r²SCAN+rVV10's median error is 26% (0.53 eV; always guessing the measured median gives 15%), and it binds too strongly in 21. That misses our mark of 10%.", "A harder search from other starts, begun on another potential, was made for 10 random cases of this sort. It changed 1 of 8 barriers by over 0.03 eV (+0.03 eV), and 1 more had a value in only one of the searches. Rearranged structures are only met by chance, and it met one over 0.1 eV below the usual search's lowest in none of those cases. In one its lowest site was 0.4 eV (15%) higher.", "In 5 random cases on sheets, a wider cell changed barriers by a mean of 0.01 eV (2% of their mean size) and at most 0.02 eV, and adsorption energies by a mean of 0.03 eV (1% of their mean size) and at most 0.08 eV. In 1 case the larger cell gave no barrier."], "meanings": "An adsorption energy is from the clean slab and the free atom, and is negative where the atom binds. A barrier for hopping is the highest saddle on the lowest route that was found from the adatom's lowest site to a copy of it, less that site's energy. A structure counts as rearranged, and not as a site, if an atom of the slab has left its place, or if the adatom lies over 2 Å below where it would touch the slab from above (by covalent radii).", "doubts": ["Some of these results are doubtful; see the notes after them."], "energies_eV": {"barrier for hopping, in the easiest direction": {"r²SCAN+rVV10": 1.526, "HSE06": 1.457}, "adsorption energy": {"r²SCAN+rVV10": -1.864, "rev-vdW-DF2": -1.957, "PBEsol": -2.175, "HSE06+D3(BJ)": -1.929}}, "not_found": ["rev-vdW-DF2 has no barrier for hopping in the easiest direction, as it didn't converge on a saddle at the top of the path.", "PBEsol has no barrier for hopping in the easiest direction, as it didn't converge on a saddle at the top of the path."], "agreement_between_methods": ["The barrier for hopping spans 0.069 eV among these 2 methods, or 5% of their mean size.", "The adsorption energy spans 0.311 eV among these 4 methods, or 16% of their mean size.", "They agree on the sign of each energy that more than one of them gives."], "rates_per_second": {"about": "At 25, 100, 250 and 400 °C, for crossing one copy of that saddle from the site that its barrier counts from, by transition-state theory with no tunnelling or recrossing. Every method takes r²SCAN+rVV10's prefactors, which treat the adatom alone, on a held slab, as a quantum harmonic oscillator. The prefactors haven't been checked against measurements, and an error of 0.1 eV in a barrier changes a rate 49-fold at 25 °C and 5.6-fold at 400 °C.", "hopping, in the easiest direction": {"prefactor": "4.9e13, 4.5e13, 4.3e13, 4.2e13 (from vibrations of 3.5, 3.5 and 13.3 THz at the site, and 1.8 and 2.3 THz across the saddle)", "r²SCAN+rVV10": "7.8e-13, 1.1e-7, 8.5e-2, 1.6e2", "HSE06": "1.1e-11, 9.5e-7, 3.9e-1, 5.1e2", "fastest_over_slowest": "15, 8.5, 4.6, 3.3"}}, "routes_in_r²SCAN+rVV10": {"barrier for hopping, in the easiest direction": "Routes of this height span the whole plane. On the corrected potential one of them has 1 move, of 3.2 Å, and advances by (-3.2, 0.0) Å."}, "sites_and_saddles_in_r²SCAN+rVV10": {"lowest site": {"place": "the site above S", "nearest_neighbours_A": "1 S at 1.93", "height_over_the_clean_slab's_outermost_atom_A": 1.88, "most_displaced_atom_of_the_slab": "S, by 0.05 Å", "adatom's_Bader_charge_e": -0.15, "adatom's_Hirshfeld_moment_muB": 0.0, "highest_filled_and_lowest_empty_level_at_the_sampled_k_points_from_the_vacuum_eV": {"r²SCAN+rVV10": [-6.2, -4.01], "HSE06+D3(BJ)": [-6.45, -3.79]}, "atoms_around_the_adatom_A": "S 0.00 0.00 0.00; S 0.00 0.00 -1.93; S -1.59 -2.74 -1.88; S -3.17 0.00 -1.88; S -1.58 2.75 -1.88; S 1.59 -2.74 -1.88; S 1.58 2.75 -1.88; S 3.17 0.00 -1.88; W -1.61 -0.93 -3.45; W 1.61 -0.93 -3.45; W 0.00 1.86 -3.45"}, "saddle of the hop": {"energy_over_the_lowest_site_eV": 1.526, "place": "0.8 Å from a hexagon's centre", "nearest_neighbours_A": "1 S at 2.87, 1 S at 2.91, 1 S at 3.56, 1 S at 3.76", "height_over_the_clean_slab's_outermost_atom_A": 2.41, "most_displaced_atom_of_the_slab": "S, by 0.01 Å", "adatom's_Bader_charge_e": -0.12, "adatom's_Hirshfeld_moment_muB": 1.63, "cell's_moment_muB": 2.0, "highest_filled_and_lowest_empty_level_at_the_sampled_k_points_from_the_vacuum_eV": {"r²SCAN+rVV10": [-6.08, -4.99], "HSE06+D3(BJ)": [-6.32, -4.64]}, "adatom's_rough_share_of_the_motion_along_the_path": 0.98, "atoms_around_the_adatom_A": "S 0.00 0.00 0.00; S -1.54 -0.14 -2.41; S 1.61 -0.14 -2.41; S 0.04 2.61 -2.41; S 0.04 -2.88 -2.41; W 0.04 -1.06 -3.98"}}, "in_the_other_searches": {"rev-vdW-DF2": {"lowest site": {"place": "the site above S", "nearest_neighbours_A": "1 S at 1.95", "size_of_the_adatom's_moment_muB": 0.0}}, "PBEsol": {"lowest site": {"place": "the site above S", "nearest_neighbours_A": "1 S at 1.94", "size_of_the_adatom's_moment_muB": 0.0}}}, "clean_surface": {"band_edges_on_a_Γ_centred_3x3_mesh_from_the_vacuum_eV": {"r²SCAN+rVV10": [-5.95, -3.98], "HSE06+D3(BJ)": [-6.12, -3.79]}, "the_same_at_the_k_points_of_the_adatom's_runs,_which_can_miss_the_edges": {"r²SCAN+rVV10": [-5.98, -3.7], "HSE06+D3(BJ)": [-6.19, -3.47]}}, "free_atom": {"moment_muB": {"r²SCAN+rVV10": 2.0, "rev-vdW-DF2": 2.0, "PBEsol": 2.0, "HSE06+D3(BJ)": 2.0}}, "notes_on_the_results": {"doubts": ["In r²SCAN+rVV10 and HSE06+D3(BJ) the spin differs between a site and its saddle. The barrier assumes that it changes freely, and a crossing of the two states elsewhere on the path could lie higher."]}, "run_times": ["r²SCAN+rVV10 scan of a sheet's lattice constant in the DFT code (3 atoms): 13 s on 8 vCPUs (AMD EPYC).", "r²SCAN+rVV10 relaxation of a clean slab (48 atoms): 66 s on 16 vCPUs (AMD EPYC).", "search for sites and paths on the learned potential PET-MAD-S v1.6.0 (49 atoms): 88 s on 8 vCPUs (AMD EPYC).", "r²SCAN+rVV10 single points that steer the search in the DFT code, 5 runs (49 atoms): 13 to 36 s each on one H100.", "search for sites and paths on the learned potential PET-OMat-S v1.0.0, corrected to the DFT points so far, 14 runs (49 atoms): 63 to 233 s each on 8 vCPUs (AMD EPYC, Intel Xeon).", "r²SCAN+rVV10 points that settle a minimum, and its search for lower states, in the DFT code (49 atoms): 32 s on one H100.", "r²SCAN+rVV10 points that settle a saddle, and its search for lower states, in the DFT code, 3 runs (49 atoms): 45 to 140 s each on one H100.", "r²SCAN+rVV10 single point of a clean slab, with the search for lower states, in the DFT code (48 atoms): 67 s on 16 vCPUs (AMD EPYC).", "r²SCAN+rVV10 states of a free atom in the DFT code (1 atoms): 236 s on 8 vCPUs (AMD EPYC).", "r²SCAN+rVV10 single point of a clean slab, for its band edges, in the DFT code (48 atoms): 16 s on 32 vCPUs (Intel Xeon).", "r²SCAN+rVV10 single points for the adatom's vibrations in the DFT code, 2 runs (49 atoms): 14 to 22 s each on one H100.", "rev-vdW-DF2 scan of a sheet's lattice constant in the DFT code (3 atoms): 23 s on 8 vCPUs (AMD EPYC).", "rev-vdW-DF2 relaxation of a clean slab, 2 runs (48 atoms): 11 to 73 s each on 16 vCPUs (AMD EPYC, Intel Xeon 6975P-C).", "rev-vdW-DF2 single point of a clean slab, with the search for lower states, in the DFT code (48 atoms): 62 s on 16 vCPUs (Intel Xeon).", "rev-vdW-DF2 states of a free atom in the DFT code (1 atoms): 130 s on 8 vCPUs (AMD EPYC).", "rev-vdW-DF2 points that settle a minimum, and its search for lower states, in the DFT code, 2 runs (49 atoms): 26 to 32 s each on one H100.", "rev-vdW-DF2 points that settle a saddle, and its search for lower states, in the DFT code, 3 runs (49 atoms): 49 to 68 s each on one H100.", "rev-vdW-DF2 single points that steer the search in the DFT code, 3 runs (49 atoms): 13 to 25 s each on one H100.", "PBEsol scan of a sheet's lattice constant in the DFT code (3 atoms): 12 s on 8 vCPUs (AMD EPYC).", "PBEsol relaxation of a clean slab, 2 runs (48 atoms): 9 to 92 s each on 16 vCPUs (AMD EPYC, Intel Xeon).", "PBEsol single point of a clean slab, with the search for lower states, in the DFT code (48 atoms): 34 s on 16 vCPUs (AMD EPYC).", "PBEsol states of a free atom in the DFT code (1 atoms): 37 s on 8 vCPUs (AMD EPYC).", "PBEsol points that settle a minimum, and its search for lower states, in the DFT code (49 atoms): 54 s on one H100.", "PBEsol points that settle a saddle, and its search for lower states, in the DFT code, 4 runs (49 atoms): 30 to 118 s each on one H100.", "PBEsol single points that steer the search in the DFT code, 3 runs (49 atoms): 10 to 18 s each on one H100.", "HSE06+D3(BJ) single point of a clean slab, with the search for lower states, in the DFT code (48 atoms): 701 s on 32 vCPUs (AMD EPYC 9755).", "HSE06+D3(BJ) states of a free atom in the DFT code (1 atoms): 141 s on 8 vCPUs (AMD EPYC 9755).", "HSE06+D3(BJ) single point of a clean slab, for its band edges, in the DFT code (48 atoms): 32 s on 32 vCPUs (Intel Xeon).", "HSE06+D3(BJ) single points, with the search for lower states, in the DFT code (49 atoms): 67 s on one H100."]}